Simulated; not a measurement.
{"formula": "LaRhP", "space_group": "I4_1md", "property": "phonon spectrum", "method": {"name": "harmonic phonons by finite displacements in r²SCAN", "program": "The DFT code for the forces and phonopy 4.13 for the dynamical matrices, with our own scripts for the force constants, their interpolation and the sums", "known_error": "In our tests on crystals that r²SCAN makes metals without moments, the entropy at 298 K was typically 2% from the measured one and at worst 13% too low (13 crystals), the highest optical frequency at Γ, without any longitudinal shift, typically 4% and at worst 14% (14), and the zone's boundary wasn't tested. Those tests had phonopy's usual interpolation, and not this one, which hasn't been tested against measurement. It's least sure for the softest sound waves, which it can make too stiff or too soft, and so for the displacements, above all in layers, chains or molecules."}, "notes": ["The force constants are from frozen waves at 10 distinct wavevectors, on a superlattice that is at least 11 Å across.", "The electrons are smeared by 0.15 eV, which weakens any anomaly that comes from the Fermi surface.", "The sums over the modes are given whether or not the crystal survives to each temperature, and leave out anharmonicity, thermal expansion and the electrons' part.", "The k-points can move a metal's low modes far: in our tests a denser mesh raised one by half in one metal, and made a large imaginary one real in another.", "An instability that the Fermi surface causes between the calculated wavevectors could be missed, as could a weak one to a uniform strain.", "The Debye temperature is that of a Debye spectrum with the same mean frequency, and can lie far from the usual one, which rests on the sound waves.", "Wavevectors q are in the reciprocal axes of the conventional cell."], "values": {"has_imaginary_modes": false, "highest_frequency_cm-1": 325, "optical_frequencies_at_gamma_cm-1": [83, 83, 106, 112, 112, 114, 117, 117, 159, 208, 208, 302, 315, 315, 316], "frequencies_at_zone_boundary_cm-1": {"q = (0, 0, 1)": [49, 49, 54, 54, 105, 105, 112, 112, 116, 116, 122, 122, 207, 207, 297, 297, 317, 317], "q = (1/2, 0, 1/2)": [66, 76, 85, 89, 94, 99, 99, 109, 112, 115, 135, 144, 185, 193, 295, 312, 315, 321], "q = (1/2, 1/2, 0)": [78, 78, 90, 90, 101, 101, 110, 110, 120, 120, 130, 130, 184, 184, 306, 306, 317, 317]}, "dispersion_cm-1": {"(ζ, 0, 0)": {"ζ = 0": [0, 0, 0, 83, 83, 106, 112, 112, 114, 117, 117, 159, 208, 208, 302, 315, 315, 316], "ζ = 1/4*": [44, 52, 80, 90, 93, 97, 109, 109, 115, 117, 121, 148, 195, 201, 301, 310, 314, 321], "ζ = 1/2": [63, 79, 86, 87, 93, 98, 98, 109, 114, 115, 134, 143, 186, 193, 295, 313, 315, 320], "ζ = 3/4*": [60, 68, 69, 71, 101, 104, 109, 112, 116, 117, 127, 134, 195, 201, 297, 305, 316, 318], "ζ = 1": [49, 49, 54, 54, 105, 105, 112, 112, 116, 116, 122, 122, 207, 207, 297, 297, 317, 317]}, "(ζ, ζ, 0)": {"ζ = 0": [0, 0, 0, 83, 83, 106, 112, 112, 114, 117, 117, 159, 208, 208, 302, 315, 315, 316], "ζ = 1/8*": [31, 32, 65, 88, 90, 99, 109, 113, 115, 118, 120, 152, 202, 204, 302, 312, 312, 321], "ζ = 1/4": [57, 60, 84, 88, 100, 102, 104, 116, 117, 122, 126, 141, 190, 195, 303, 308, 309, 324], "ζ = 3/8*": [74, 81, 84, 88, 96, 106, 108, 111, 117, 122, 132, 135, 183, 188, 304, 307, 310, 322], "ζ = 1/2": [78, 78, 90, 90, 101, 101, 110, 110, 120, 120, 130, 130, 184, 184, 306, 306, 317, 317]}, "(0, 0, ζ)": {"ζ = 0": [0, 0, 0, 83, 83, 106, 112, 112, 114, 117, 117, 159, 208, 208, 302, 315, 315, 316], "ζ = 1/4*": [13, 13, 30, 80, 80, 108, 113, 113, 114, 117, 117, 156, 208, 208, 302, 314, 316, 316], "ζ = 1/2": [26, 26, 59, 73, 73, 111, 114, 114, 115, 115, 115, 148, 208, 208, 301, 310, 316, 316], "ζ = 3/4*": [39, 39, 63, 63, 85, 112, 113, 113, 116, 116, 118, 135, 207, 207, 297, 302, 317, 317], "ζ = 1": [49, 49, 54, 54, 105, 105, 112, 112, 116, 116, 122, 122, 207, 207, 297, 297, 317, 317]}}, "density_of_states": {"bin_width_cm-1": 20, "percent_of_modes": [0, 1, 3, 9, 18, 24, 9, 3, 0, 9, 2, 0, 0, 0, 3, 17, 3]}, "mean_frequency_cm-1": 158, "mean_frequency_by_element_cm-1": {"La": 98, "Rh": 120, "P": 255}, "debye_temperature_of_the_mean_frequency_K": 302, "widest_gap_cm-1": 86, "branch_groups": [{"branches": 12, "range_cm-1": [0, 159], "kinetic_energy_percent": {"La": 49, "Rh": 47}}, {"branches": 2, "range_cm-1": [183, 208], "kinetic_energy_percent": {"P": 94}}, {"branches": 4, "range_cm-1": [294, 325], "kinetic_energy_percent": {"P": 90}}], "zero_point_energy_meV_per_atom": 29.3, "vibrational_free_energy_meV_per_atom": {"50 K": 29, "100 K": 24, "200 K": 2, "298 K": -30, "600 K": -173, "1000 K": -421}, "vibrational_entropy_J_per_K_mol_atoms": {"50 K": 4.5, "100 K": 13.5, "200 K": 27.1, "298 K": 36.2, "600 K": 53.1, "1000 K": 65.7}, "isochoric_heat_capacity_J_per_K_mol_atoms": {"50 K": 9.1, "100 K": 16.7, "200 K": 22.0, "298 K": 23.5, "600 K": 24.6, "1000 K": 24.8}, "isochoric_specific_heat_at_298_K_J_per_g_K": 0.258, "mean_on_site_force_constant_N_per_m": {"La": 87, "Rh": 105, "P": 128}, "rms_displacement_along_one_axis_at_298_K_Å": {"La": 0.087, "Rh": 0.088, "P": 0.086}, "rms_displacement_along_one_axis_at_0_K_Å": {"La": 0.037, "Rh": 0.04, "P": 0.05}, "rms_displacement_by_axis_at_298_K_Å": {"La": {"c": 0.088, "perpendicular to c": 0.086}, "Rh": {"c": 0.086, "perpendicular to c": 0.089}, "P": {"c": 0.08, "perpendicular to c": 0.089}}}, "structure": {"cell": {"a": 4.145, "c": 14.354}, "sites": [["La", "4a", 0, 0, 0], ["Rh", "4a", 0, 0, 0.4126], ["P", "4a", 0, 0, 0.5798]], "relaxed_in": "r²SCAN", "starting_structure": "a calculated one from the Materials Project"}, "ground_state": {"method": "r²SCAN", "program": "dft", "energy_above_hull_meV_per_atom": 0, "magnetic_order": "none"}, "notes_on_the_results": {"notes": ["For the interpolation, each force constant is shared among its pair's periodic images, with weights that fall as the seventh power of their distance, and the shares are then adjusted to meet Born and Huang's conditions of rotational invariance and zero stress. That leaves the modes at the superlattice's own wavevectors as they were calculated.", "The zone's boundary is listed only where a wave doubles the cell. The softest mode there has 56% of its kinetic energy on La, 32% on Rh and 12% on P, and moves the atoms mostly perpendicular to c.", "The dispersion's lines are in the reciprocal axes of the conventional cell, and run from Γ up to the wave that doubles the primitive cell. A point with * is interpolated, which is least sure for the lowest branches, and can make a real mode imaginary, or an imaginary one real."]}, "run_times": {"this_property": ["r²SCAN single point (6 atoms, 1,024 k-points): 32 s on 4 vCPUs (Intel Xeon).", "r²SCAN single point, 57 runs: from 21 s (6 atoms, 1,024 k-points) to 4.3 min (24 atoms, 256 k-points) on 16 vCPUs, summing to 1.8 h.", "phonopy, phonon spectrum and thermal properties from given force constants (6 atoms): 2 s on 4 vCPUs (AMD EPYC).", "phonopy, phonon spectrum and thermal properties from given force constants (6 atoms): 2 s on 1 vCPU (Intel Xeon).", "phonopy, phonon density of states from given force constants (6 atoms): 1 s on 1 vCPU (Intel Xeon).", "phonopy, phonon dispersion from given force constants (6 atoms): 1 s on 1 vCPU (Intel Xeon).", "Together these used 29 vCPU-hours."]}}